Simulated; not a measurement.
{"formula": "Zr2Cu3Zn4", "space_group": "Fmmm", "property": "electric field gradients and quadrupole couplings", "method": {"name": "r²SCAN", "program": "dft", "known_error": "In our tests on 74 crystals, 83 quadrupole couplings of various elements lay typically 10% from the measured ones, and within 25% four times in five, though small ones can be far off."}, "notes": ["The gradients are for atoms at rest. Vzz is the tensor's principal value of largest size. A coupling is the size of eQVzz/h, for the isotope's tabulated quadrupole moment Q (Stone, IAEA, INDC(NDS)-0833, 2021). A site's number counts its element's sites in the structure's order."], "caution": "Some of these results are doubtful; see the notes after them.", "values": {"sites": {"Zr": {"Vzz_1e21_V_per_m2": -3.14, "asymmetry": 0.42, "isotope": "91Zr", "quadrupole_coupling_size_MHz": 13.4, "highest_NQR_line_MHz": 3.88}, "Cu1": {"Vzz_1e21_V_per_m2": 2.69, "asymmetry": 0.13, "Vzz_axis": "along c", "isotope": "63Cu", "quadrupole_coupling_size_MHz": 14.3, "highest_NQR_line_MHz": 7.19}, "Cu2": {"Vzz_1e21_V_per_m2": 2.16, "asymmetry": 0.24, "Vzz_axis": "along c", "isotope": "63Cu", "quadrupole_coupling_size_MHz": 11.5, "highest_NQR_line_MHz": 5.81}, "Zn": {"Vzz_1e21_V_per_m2": -3.71, "asymmetry": 0.73, "isotope": "67Zn", "quadrupole_coupling_size_MHz": 10.9, "highest_NQR_line_MHz": 3.03}}}, "structure": {"cell": {"a": 4.912, "b": 8.538, "c": 12.885}, "sites": [["Zr", "8i", 0, 0, 0.3786], ["Cu", "4a", 0, 0, 0], ["Cu", "8e", 0.25, 0.25, 0], ["Zn", "16m", 0, 0.1617, 0.1687]], "relaxed_in": "r²SCAN", "starting_structure": "a calculated one from the Alexandria database"}, "ground_state": {"method": "r²SCAN", "program": "dft", "energy_above_hull_meV_per_atom": 99, "magnetic_order": "none"}, "notes_on_the_results": {"notes": ["By Löwdin's projections, Cu1's d orbitals hold 9.74 electrons, and dxy + dx²−y² − (dxz + dyz)/2 − dz² is −0.01, with z along the axis of Vzz; Cu2's d orbitals hold 9.73 electrons, and dxy + dx²−y² − (dxz + dyz)/2 − dz² is 0.00, with z along the axis of Vzz. These counts move charge from anions to cations, so they compare only between sites with like neighbours, and to about 0.03 electron. A positive imbalance makes Vzz more positive, but uneven p orbitals, which aren't counted, often outweigh it.", "At Zr and Zn, a coarser mesh of k-points may change the gradient by up to a quarter, or by 0.04 × 10²¹ V/m² where it is small."]}, "run_times": {"this_property": ["r²SCAN single point with electric field gradients, 2 runs (9 atoms): 11 s (1,500 k-points) and 26 s (3,840 k-points) on 16 vCPUs (AMD EPYC).", "r²SCAN single point (9 atoms, 675 k-points): 51 s on 4 vCPUs (Intel Xeon).", "Together these used 13 vCPU-minutes."]}}